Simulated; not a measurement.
{"film": "amorphous InGaZnO₄ (cooled at 3 K/ps)", "defect": "one F in place of an O", "series": "F atoms in place of O in amorphous InGaZnO₄ (cooled at 3 K/ps), from site to site", "method": "Plane-wave PAW DFT in our DFT code, at the one k-point (¼, ¼, ¼) and at the film's own fixed lattice. r²SCAN found the structures, with the middle of a smooth cutoff at 330 eV in the searches and then at 540 eV. HSE06, DD-PBE0 and HISS are single points at those structures, at 510 eV. DD-PBE0 has 1/ε∞ = 0.275 of exact exchange, by the film's calculated ε∞, and HISS is a double range-separated hybrid. An even number of electrons was relaxed without spin, and then tested for a lower magnetic state in r²SCAN, but not in the hybrids. \"HSE06, relaxed\" is no single point, but has each structure converged again in HSE06. At each charge DFT relaxed starting structures about the site. Where a first round of those gave a form of the wanted sort, with an even number of electrons, a learned potential proposed more. The lowest form of that sort was taken, which needn't be the lowest in the cell. Where hops were searched, it then settled, step by step, into any lower minimum that it reaches with its charge kept, either over less than 0.2 eV or, if that minimum is no hop away, by a way no higher than its lowest hop. The film wasn't annealed about it. At +1 it's the ion F⁻ at the chosen O's site, or within 2.5 Å of it. At −1, r²SCAN searched for a form that traps two further electrons on metals, of which one lies within 4.2 Å of that site or of the ion. Where there is none, or the level (+1/−1) lies over the conduction edge, it's a shallow donor as far as this search shows, and any such trap is at most metastable. Its starts had the ion at or beside its site, so that form and level are for an ion that has had no time to diffuse away. Parting into a neutral vacancy and a distant ion is often lower, and is estimated apart, where both were calculated. That adds the vacancy's formation energy to that of the added ion that is its cell's lowest in r²SCAN, with no interaction or barrier. Charge 0 wasn't searched, since all three traps of one electron that we tested gave it to the band in a larger cell. A formation energy has the Fermi level at the same method's conduction edge, counts F from ½F₂ and O from ½O₂ at rest, and has Kumagai and Oba's correction for a charge's images. A level (q/q′) is the Fermi level at which those charges' lowest forms tie. Unless they say otherwise, levels are counted from the same method's conduction edge in the perfect cell, with its atoms at rest, so a positive one is in the band. The valence edge is that cell's highest filled level, and a level under it means that the holes would rather be in the band. Two charges' forms may lie at different places, and what is calculated from both then includes the energy of that move. The edges are from a 2×2×2 mesh through Γ. Electrons that spread over more than a quarter of the atoms are the band's, and give no value. Atoms' charges and spins, lengths and harmonic wavenumbers are r²SCAN's, the last with all but the defect's own atoms held. A free energy adds the ideal gases, those atoms' modes and an O₂'s spin states, less the chosen O's three modes for each O of the film that those atoms include or replace, and no other change in the film's vibrations or edges. To see whether the glass itself had relaxed, each of r²SCAN's forms was undone and relaxed, which can miss a gain. A form one hop away wasn't, and may include one. It's the end of a hop that was recorded, and others may end lower. In, Ga and Zn count as bonded to O, F or N within 2.65, 2.35 and 2.5 Å, and to Cl within 0.35 more. Two anions are bonded within 2.1 Å, or 2.3 with Cl. A metal's count of O leaves out an added O₂. Its bond to O is broken or made if it passes that length by 0.15 Å on both sides. Coordinates are in Å from the middle of the defect's anions, or from the O that has most of a lone hole, as are a form's distances to the chosen site and to other forms. The film's change leaves out any atom that is added or taken out, with its bonds.", "film's_making": "The film is modelled by 8 cubic, periodic and stoichiometric cells of 168 atoms, with no surface and no hydrogen of their own. A learned potential cooled each from a melt, at 3 K/ps from 1,900 to 700 K, at no pressure. r²SCAN relaxed the cells to zero pressure, though a cube keeps a shear stress of about 1 GPa, and aged them: it put a vacancy (neutral, and +2) or a proton at each O, or a hydride beside each metal atom, relaxed, undid that and relaxed again, and kept any form that was over 0.04 eV lower with no O–O or metal–metal bond. A wider search can still find lower ones. A sputtered or ALD film isn't made so, and its structure may differ.", "known_errors": "At 30 sites of ten such defects in three compositions, r²SCAN's search was repeated with up to twice the starts and other random shakes. Of their 55 forms, 51 kept their energy within 0.05 eV. The other four differed by 0.3 to 0.5 eV (20 to 35% of r²SCAN's mean gap), two each way, so a search can miss a lower form. The two that fell were among the five traps beside F or Cl, so the level (+1/−1) may well be too high, there by 0.15 eV. In cells four times as large, relaxed again in r²SCAN at the lower cutoff and with no new search, 55 formation energies moved by 0.13 eV, and 39 levels by 0.12 (root mean squares; both about 9% of that gap). Those of charged added O, of two holes and of two trapped electrons moved by up to 0.5. At the same structures, 16 r²SCAN levels differed in VASP by 0.04 eV, and 47 formation energies by 0.08 (root mean squares; 3 and 6% of that gap). From each method's conduction edge, 27 two-electron levels of added O, and of N, F or Cl in an O's place, lay on average 0.60 eV higher in r²SCAN than in the RPA with G₀W₀'s edge, and 0.42 higher in HSE06 (20 and 14% of G₀W₀'s gap). DD-PBE0's and HISS's differed from the RPA's by 2 and 4% of it (root mean squares).", "lab_check": "No energy or level of this defect in an amorphous film was compared with a measurement, so those and their trends with composition are unchecked. In crystals, the enthalpies of making ZnF₂ and GaF₃ from their metals' oxides and F₂, with O₂ given off, were compared with measured ones, at 298 K and with r²SCAN's harmonic modes. HSE06's were 2.5% off (0.05 eV for each F; a root mean square), within our bar of 0.2 eV, r²SCAN's and DD-PBE0's 3%, and HISS's 6%. In crystalline In₂O₃ and ZnO, r²SCAN's search found no form that traps further electrons. That agrees with measured films of In₂O₃ and (Mg,Zn)O, in which F is a shallow donor, though most of their F gives no carrier. HSE06's gap of amorphous InGaZnO₄ is 21% under measured ones, and DD-PBE0's and HISS's are 8 to 9% over.", "cell": {"atoms": "In24 Ga24 Zn24 O96", "side_Å": 12.85, "film's_density_g/cm³": 5.88}, "site": "cell 3, site 72 (InGaZn2), an O that was chosen at random, apart from its cell's others", "that_O_in_the_perfect_film": {"its_metals_(and_how_many_O_each_has)": "Ga at 1.88 Å (4 O), Zn at 2.02 Å (4 O), Zn at 2.10 Å (5 O), In at 2.29 Å (6 O)", "Bader_charge_e": -1.3, "electron's_potential_energy_over_the_mean_at_O_eV": -0.1, "atoms_within_3.5_Å_of_it_xyz": "O 0.00 0.00 0.00; Ga -0.05 1.74 0.72; Zn 1.02 0.22 -1.73; Zn -1.71 -1.06 -0.61; In 0.62 -1.18 1.86; O 0.46 1.29 2.51; O 2.45 -0.33 1.48; O -2.67 -0.65 0.96; O 2.35 -1.19 -1.30; O -1.65 2.48 0.30; O -0.79 -2.46 -1.56; O 1.41 2.78 0.29; O -0.12 -0.10 -3.27; O -3.00 0.30 -1.55; O -1.12 -1.58 2.90"}, "cell's_gap_eV": {"r²SCAN": 1.47, "HSE06": 2.58, "DD-PBE0": 3.52, "HISS": 3.5, "HSE06, relaxed": 2.67}, "calculated_static_permittivity_in_the_correction": 12.8, "charges": [{"charge": "+1", "starting_structures": "26", "it_is": "a fluoride ion", "its_anions": [{"atom": "F", "its_metals_(and_how_many_O_each_has)": "Ga at 1.89 Å (3 O), Zn at 2.00 Å (3 O)", "Bader_charge_e": -0.79}], "from_the_chosen_site_Å": 0.43, "film's_change": {"furthest_move": "O by 0.56 Å", "move_over_0.5_Å": "2 O", "bonds_broken": "1 Zn–O", "bonds_made": "1 Zn–O"}, "atoms_within_3.5_Å_xyz": "F 0.00 0.00 0.00; Ga -0.14 1.57 1.03; Zn 1.09 -0.02 -1.68; O -2.26 -0.68 1.26; Zn -2.10 -1.66 -0.28; O 2.17 -0.63 1.68; O -1.72 2.23 0.54; O 2.27 -1.46 -1.05; O 1.37 2.49 0.58; In 0.53 -1.56 2.45; O 0.33 0.97 2.77; O -0.19 -0.43 -3.06; O -0.90 -2.79 -1.24; O 1.64 1.78 -2.29; O -3.14 -0.06 -1.30", "its_own_atoms'_wavenumbers_cm⁻¹": [452, 294, 181], "formation_energy_eV": {"r²SCAN": -1.1, "HSE06": -0.89, "DD-PBE0": -0.5, "HISS": -0.56, "HSE06, relaxed": -0.86}, "of_which_the_images'_correction_in_r²SCAN_eV": 0.1, "to_add_for_a_free_energy_eV": {"against": "1 bar of F₂ and 0.2 bar of O₂", "100 °C": -0.06}}, {"charge": "−1", "starting_structures": "41, of which 29 shared their charge with a band, or had no bond to hold it", "it_is": "a fluoride ion, with two electrons trapped near it", "its_anions": [{"atom": "F", "its_metals_(and_how_many_O_each_has)": "In at 2.08 Å (4 O), In at 2.26 Å (5 O)", "Bader_charge_e": -0.8}], "trapped_electrons": {"of_the_highest_filled_level": "Ga with 3 O has 24% (and gains 0.74 e), Zn with 3 O has 20% (and gains 0.38 e)", "closest_of_those_metals": "Ga–Zn at 2.45 Å, against 3.07 in the perfect film"}, "from_the_chosen_site_Å": 2.02, "film's_change": {"furthest_move": "O by 0.83 Å", "move_over_0.5_Å": "3 O", "bonds_broken": "1 In–O and 1 Zn–O", "bonds_made": "1 Zn–O"}, "atoms_within_3.5_Å_xyz": "F 0.00 0.00 0.00; In 0.13 1.02 1.81; In -0.34 -2.03 -0.92; O -1.42 -0.63 -2.01; O -0.18 -2.30 1.17; Zn -2.45 0.56 -0.98; O 1.89 0.96 -1.78; O 1.96 1.69 1.07; Ga 2.86 0.87 -0.24; O -2.60 1.59 0.53; Zn 0.42 2.30 -2.05; O -1.64 0.39 2.68; O 1.50 -0.15 3.04; O 1.69 -2.89 -0.90; O 3.36 -0.95 -0.02", "its_own_atoms'_wavenumbers_cm⁻¹": [427, 260, 141], "trapped_electrons'_Kohn–Sham_level_from_the_conduction_edge_eV": {"r²SCAN": -0.32, "HSE06": -0.9, "DD-PBE0": -1.74, "HISS": -1.41, "HSE06, relaxed": -1.0}, "formation_energy_eV": {"r²SCAN": 0.78, "HSE06": 0.62, "DD-PBE0": 0.21, "HISS": 0.25, "HSE06, relaxed": 0.58}, "of_which_the_images'_correction_in_r²SCAN_eV": 0.1, "to_add_for_a_free_energy_eV": {"against": "1 bar of F₂ and 0.2 bar of O₂", "100 °C": -0.07}}], "between_the_charges'_forms_in_r²SCAN_Å": {"+1 and −1": 2.4}, "levels_from_the_conduction_edge_eV": {"(+1/−1)": {"r²SCAN": 0.94, "HSE06": 0.75, "DD-PBE0": 0.36, "HISS": 0.4, "HSE06, relaxed": 0.72}}, "stablest_of_these_charges_at_the_conduction_edge,_before_any_hop": {"r²SCAN": "+1", "HSE06": "+1", "DD-PBE0": "+1", "HISS": "+1", "HSE06, relaxed": "+1"}, "those_methods_agree_on_it": true, "formation_energy_of_this_site's_bare_vacancy,_before_any_settling_elsewhere,_by_charge_eV": {"+2": {"r²SCAN": 3.26, "HSE06": 3.46, "DD-PBE0": 4.29, "HISS": 4.5, "HSE06, relaxed": 3.5}, "0": {"r²SCAN": 3.96, "HSE06": 3.84, "DD-PBE0": 3.91, "HISS": 4.29, "HSE06, relaxed": 3.82}}, "energy_of_filling_it_from_½F₂,_with_electrons_at_the_conduction_edge_eV": {"from charge 0 to +1": {"r²SCAN": -5.05, "HSE06": -4.72, "DD-PBE0": -4.41, "HISS": -4.85, "HSE06, relaxed": -4.68}, "from charge +2 to +1": {"r²SCAN": -4.35, "HSE06": -4.35, "DD-PBE0": -4.79, "HISS": -5.06, "HSE06, relaxed": -4.36}}, "if_it_parts_into_that_vacancy_and_a_distant_ion": {"added_ions_compared_in_this_cell": 2, "formation_energy_of_the_lowest_at_−1_eV": {"r²SCAN": -3.03, "HSE06": -2.98, "DD-PBE0": -3.42, "HISS": -3.59, "HSE06, relaxed": -3.0}, "its_sum_with_the_neutral_vacancy's_eV": {"r²SCAN": 0.93, "HSE06": 0.86, "DD-PBE0": 0.49, "HISS": 0.71, "HSE06, relaxed": 0.82}, "that_sum_over_the_searched_form_at_−1_eV": {"r²SCAN": 0.15, "HSE06": 0.25, "DD-PBE0": 0.28, "HISS": 0.46, "HSE06, relaxed": 0.24}, "level_(+1/−1)_with_that_sum,_from_the_conduction_edge_eV": {"r²SCAN": 1.01, "HSE06": 0.87, "DD-PBE0": 0.5, "HISS": 0.63, "HSE06, relaxed": 0.84}}, "notes": ["At charge −1, in r²SCAN, the highest filled level lies within 0.55 eV of the conduction edge, so in a larger cell the band may take its electrons.", "At charge −1 the ion lies 2.0 Å from its site, so that form may be better seen as an added ion near a neutral vacancy.", "In r²SCAN, HSE06, DD-PBE0, HISS and relaxed HSE06 it's a shallow donor here, unless the ion can leave its site behind, and this form at −1 is at most metastable."], "note_on_the_runs": "A run of rough relaxations has up to four, with the time of all and the steps of the longest.", "run_times": ["rough r²SCAN relaxations of a search, in our DFT code, 28 runs (168 atoms): 89 to 1,998 s each on 4 vCPUs (AMD EPYC, Intel Xeon).", "relaxations with a learned potential, and not DFT (168 atoms): 7 s on one shared H100.", "r²SCAN relaxation and single point, in our DFT code, 3 runs (168 atoms): 168 to 580 s each on 8 vCPUs (AMD EPYC, Intel Xeon).", "single points in HSE06, DD-PBE0, HISS, with the search for lower states, in our DFT code, 2 runs (168 atoms): 52 to 53 s each on one H100.", "HSE06 relaxation and single point, in our DFT code, 2 runs (168 atoms): 23 to 29 s each on one H100.", "r²SCAN force constants by finite differences, in our DFT code, 3 runs (168 atoms): 156 to 272 s each on 8 vCPUs (AMD EPYC).", "the molecule F₂ in each method, with its modes, in our DFT code (2 atoms): 213 s on 8 vCPUs (Intel Xeon).", "the molecule O₂ in each method, in our DFT code (2 atoms): 256 s on 8 vCPUs (AMD EPYC).", "rough r²SCAN relaxations of a search, in our DFT code (168 atoms): 49 s on 8 vCPUs (AMD EPYC).", "single points in HSE06, DD-PBE0, HISS, with the search for lower states, in our DFT code (168 atoms): 37 s on one H200.", "HSE06 relaxation and single point, in our DFT code (168 atoms): 23 s on one H200.", "single points in r²SCAN, HSE06, DD-PBE0, HISS, with the search for lower states, in our DFT code (168 atoms): 117 s on one H200.", "single points in HSE06, with the search for lower states, in our DFT code (168 atoms): 40 s on one H200."]}